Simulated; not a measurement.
{"formula": "Te2O3F2", "space_group": "P-1", "property": "point defect", "of": {"defect": "F vacancy", "site": ["F", "2i", 0.3897, 0.8019, 0.5224]}, "method": {"name": "HSE06 supercell at one k-point, with the atoms held where r²SCAN+rVV10 left them after a search in PBEsol, and corrected for its size", "program": "VASP 6.6.1, with our DFT code for the band gap and the permittivities, and pydefect 0.10.1 for the correction", "known_error": "Seven anion vacancies' levels were 0.5 eV from measured ones on average."}, "notes": ["The remaining notes are on the crystal's structure and ground state.", "The gap in r²SCAN+rVV10 is typically 20 to 30% too narrow, by our tests."], "caution": "Some of these results are doubtful; see the notes after them.", "structure": {"cell": {"a": 5.073, "b": 6.225, "c": 6.821, "alpha": 98.32, "beta": 110.6, "gamma": 92.58}, "sites": [["Te", "2i", 0.1189, 0.4026, 0.2151], ["Te", "2i", 0.364, 0.0279, 0.7552], ["O", "2i", 0.0104, 0.8726, 0.7044], ["O", "2i", 0.14, 0.6838, 0.0665], ["O", "2i", 0.3874, 0.1504, 0.0699], ["F", "2i", 0.1762, 0.4606, 0.708], ["F", "2i", 0.3897, 0.8019, 0.5224]], "relaxed_in": "r²SCAN+rVV10", "starting_structure": "a calculated one from the Materials Project"}, "values": {"host_band_gap_eV": 4.66, "stable_charges": [1, -1], "further_charges_may_be_stable": true, "transition_levels": [{"charges": "+1/-1", "above_valence_band_eV": 2.99, "below_conduction_band_eV": 1.67}]}, "ground_state": {"method": "r²SCAN+rVV10", "program": "our DFT code", "energy_above_hull_meV_per_atom": 0, "magnetic_order": "none"}, "notes_on_the_results": {"notes": ["Charges from +1 to −1 were calculated, in a supercell of 70 atoms whose images lie 9.9 Å apart. There, at one mean-value k-point, away from Γ, VASP relaxed six defect structures with PBEsol, and then, with r²SCAN+rVV10, the best at each charge that the defect held. A relaxation stops, often at its first step in the second functional, once it is predicted to gain under 4 meV more in the first or 8 meV in the second, and that gain is counted. One that runs out of steps may have up to 50 meV left. The size correction (after Kumagai and Oba) uses a static permittivity of 8 to 21 by axis. Of two sites it is on the one that is lowest at a charge of +1, by 0.17 eV in PBEsol. Its other charges were started only there, and on another site its levels may differ.", "VASP then ran HSE06 on three of the defect's structures and on the perfect cell, with the atoms held. Those are the states that were stable in r²SCAN or might become so, and the hybrid hasn't tested any other charge. The valence-band top is the perfect cell's highest level, moved by r²SCAN's step from its k-point to the true top, and the gap of 4.7 eV is HSE06's by our DFT code. These values leave out spin–orbit coupling, which narrows the ground state's gap by 0.06 eV.", "As the Fermi level rises through the gap, the defect's charge goes from +1 to −1. (+1/−1) lies 2.99 eV above the valence-band top and 1.67 eV below the conduction-band bottom. It takes more than one electron at once (negative U), and there the charge 0 lies 0.18 eV higher.", "Counting from the valence-band top, the study from r²SCAN+rVV10's energies, in the same gap, has (+1/−1) at 2.86 eV.", "At a charge of +1, its nearest Te (at first 2.01 Å away) moves about 0.3 Å outwards. At a charge of −1, its nearest Te (at first 2.01 Å away) moves about 0.6 Å inwards.", "The study in r²SCAN has these doubts, which the hybrid hasn't tested. With the Fermi level at the conduction-band bottom, O on F's site and a distant vacancy of O together cost 3.3 eV less, so there this vacancy may turn into such a pair.", "HSE06 often makes so wide a gap too narrow, by a few tenths of an eV or, in the widest, by over 2 eV, so levels may lie further from one edge or both than is given, and one just inside the true gap may be missed."]}, "run_times": {"this_property": ["Our DFT code, r²SCAN single point (14 atoms, 48 k-points): 10 s on 4 vCPUs (AMD EPYC).", "Our DFT code, r²SCAN single point (14 atoms, 210 k-points): 9 s on 16 vCPUs (AMD EPYC).", "Our DFT code, r²SCAN single point with band energies, 2 runs (14 atoms): 8 s (112 k-points, bands at 4 k-points) and 11 s (48 k-points, bands at 179 k-points) on 16 vCPUs (AMD EPYC).", "Our DFT code, r²SCAN single point with band energies, 2 runs (14 atoms, 48 k-points): 11 s (bands at 15 k-points) and 12 s (bands at 38 k-points) on 4 vCPUs (AMD EPYC).", "Our DFT code, HSE06 single point with band energies (14 atoms, 36 k-points, bands at 6 k-points): 83 s on 16 vCPUs (AMD EPYC).", "Our DFT code, r²SCAN DFPT Γ-point phonons, permittivity and Born charges with their ground state (14 atoms, 48 k-points, further k-points of its own for the field's response): 34 s on 16 vCPUs (AMD EPYC).", "pydefect, finite-size charge corrections, 7 runs: 2 to 3 s each on 4 vCPUs, summing to 19 s.", "Its runs, timed or not, include those on the perfect crystal, and the semilocal search for the defect's structures."]}}